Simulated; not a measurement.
{"formula": "La2InAl3", "space_group": "Fmmm", "property": "optical response and colour of a metal", "method": {"name": "r²SCAN", "program": "dft", "known_error": "In our tests on 21 metals, its reflectance near 633 nm missed the measured one by 4 percentage points in the median, but by 19 to 28 in copper, TiN and AuAl₂, and in an earlier test by 38 in VN."}, "notes": ["The spectrum is that of independent particles, without local fields or spin–orbit coupling. The free electrons' damping isn't calculated, but taken as 0.1 eV. The transitions between bands are smeared by 0.1 eV, and their lifetimes, which would smooth peaks and dips, are left out.", "A reflectance is a flat surface's at normal incidence, and the colour is that of its mirror reflection in daylight. They and ε are means over polarisations. The film is free-standing and has that mean ε, and the sunlight is AM1.5G. The sphere is far smaller than the wavelength, and a value for a range is a mean over photon energy.", "r²SCAN misplaces the f levels of La, so the transitions from or to them are unreliable.", "The lowest plasmon is taken as the first energy at which ε₁ rises through zero with an ε₂ under 2, or under 5 if that zero is sharp. The strongest peak of energy loss can lie far higher. Over 8 eV ε₁ often grazes zero, so the plasmon can be many eV wide, and another zero could have counted. Its energy hasn't been tested against measurement."], "caution": "The crystal's structure or ground state is in some doubt; see the notes after the results.", "structure": {"cell": {"a": 9.011, "b": 9.055, "c": 15.683}, "sites": [["La", "8f", 0.25, 0.25, 0.25], ["La", "8g", 0.2503, 0, 0], ["In", "8i", 0, 0, 0.1667], ["Al", "8i", 0, 0, 0.3369], ["Al", "16m", 0, 0.2448, 0.4184]], "relaxed_in": "r²SCAN", "starting_structure": "a calculated one from the Alexandria database"}, "values": {"unscreened_plasma_energy_of_free_electrons_eV": 3.44, "least_unscreened_plasma_energy_over_polarisations_eV": 2.88, "polarisation_of_plasmon_and_onset": "along b", "lowest_plasmon_eV": 12.25, "interband_onset_eV": null, "reflectance_percent": {"450 nm": 49, "550 nm": 46, "633 nm": 47, "650 nm": 47}, "permittivity_at_633_nm": {"ε1": 3.7, "ε2": 16}, "interband_ε2": {"0.5 eV": 13, "0.75 eV": 11, "1 eV": 16, "1.25 eV": 23, "1.5 eV": 20, "2 eV": 16, "3 eV": 13, "5 eV": 9.8}, "colour_CIELAB": {"L*": 74, "a*": 1, "b*": -2, "C*": 2}, "sunlight_absorbed_by_an_opaque_piece_percent": 50, "daylight_through_a_10_nm_film_percent": 28, "width_of_hyperbolic_range_eV": 0.0, "absorption_of_a_small_sphere_in_water_um2_per_um3": {"400 to 700 nm": 15, "700 to 1350 nm": 5.6}, "mean_interband_ε2_from_800_to_2500_nm": 17}, "ground_state": {"method": "r²SCAN", "program": "dft", "energy_above_hull_meV_per_atom": 22, "magnetic_order": "none"}, "notes_on_the_results": {"notes": ["The free electrons' plasma energy is 3.44 eV (2.9 along a, 3.8 along b and 3.6 along c). The plasmon is given for light polarised along b, where the crystal conducts best. That polarisation's ε₁ first rises through zero at 0.73 eV, but with an ε₂ of 15 that is too damped to count as a plasmon. The lowest zero that is sharp, or has little loss, is the plasmon at 12.25 eV.", "Up to 8 eV, the mean ε₂ of the transitions between bands has local peaks of 24 at 1.3 eV and 11 at 4.6 eV. For light polarised along b, the ε₂ of the transitions between bands is already over 1 at 0.3 eV, the lowest energy that is looked at, so no onset is given. A clear window, in which it stays under 1 just above the plasmon, is looked for only where the plasmon lies under 5 eV.", "At 633 nm, depending on the polarisation, it reflects 49% along a, 46% along b and 45% along c, a contrast of 4 points.", "The absorption of a small sphere of it in water has no strong, clear peak between 0.5 and 5 eV, but rises to 54 μm² per μm³ by 5 eV. The sphere's plasmon needs ε₁ near −3.5 and a small ε₂.", "From 2.74 eV to 3.82 eV, ε₁ is negative for one polarisation and positive for another, and that is the widest of several such stretches. But to count as hyperbolic it has to be larger in size than ε₂ in both, and no such range is 0.05 eV wide. Within that stretch it comes nearest at 3.40 eV, where ε is 3.7 + 13i along a, −2.7 + 10i along b and −2.8 + 10i along c.", "The remaining notes are on the crystal's structure and ground state.", "The crystal's relaxation moved far from the starting structure."]}, "run_times": {"this_property": ["r²SCAN single point with independent-particle optics (12 atoms, 180 k-points, 182 bands, k·p interpolation between the k-points): 3.4 min on 4 vCPUs (AMD EPYC)."]}}